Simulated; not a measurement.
{"formula": "TiVIr2", "space_group": "P4/mmm", "property": "Bader charges", "method": {"name": "r²SCAN, with Bader's analysis of the density", "program": "our DFT code", "known_error": "In our tests on over 100 crystals, our DFT code's and VASP's mean charges of an element differed by 0.01 e in the median, and by about 0.3 e at most, in perchlorates, where our DFT code's match a calculation with all the electrons."}, "notes": ["A Bader charge is not an oxidation state: in a salt it's usually smaller, and in an alloy it also counts how the atoms share the space.", "Our own script averages the atoms' charges, and gives any maximum of the density on a bond between two like atoms of a non-metal or metalloid to those atoms.", "Electrons between the atoms, as in an electride, count as an atom's unless the density has a maximum there.", "The values leave out spin–orbit coupling.", "The remaining notes are on the crystal's structure and ground state.", "r²SCAN can give a metal moments that are too large, or that the real one lacks, and can choose the wrong order."], "structure": {"cell": {"a": 4.022, "c": 3.556}, "sites": [["Ti", "1a", 0, 0, 0], ["V", "1c", 0.5, 0.5, 0], ["Ir", "2e", 0, 0.5, 0.5]], "relaxed_in": "r²SCAN", "starting_structure": "a calculated one from the Alexandria database"}, "values": {"mean_charges_e": {"Ti": 1.55, "V": 1.17, "Ir": -1.36}, "mean_basin_volumes_Å3": {"Ti": 8.7, "V": 9.5, "Ir": 19.6}}, "ground_state": {"method": "r²SCAN", "program": "our DFT code", "energy_above_hull_meV_per_atom": 51, "magnetic_order": "antiferromagnetic"}, "run_times": {"this_property": ["Our DFT code, r²SCAN single point with Bader charges (8 atoms, 792 k-points, spin-polarised): 19 s on 16 vCPUs (Intel Xeon)."]}}